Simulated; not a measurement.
{"formula": "Li2RhGa", "space_group": "F-43m", "property": "vacancy", "of": {"defect": "Li vacancy", "site": ["Li", "4a", 0, 0, 0], "charge": 0}, "method": {"name": "r²SCAN supercell, relaxed in a fixed cell", "program": "dft", "known_error": "In 25 pure metals the vacancy's energy was 0.3 eV from the measured one on average and up to 1.1 eV off; no alloy or metallic compound was checked, and of magnetic compounds only two oxides, whose O vacancies were 0.3 and 0.9 eV too high."}, "notes": ["It is in a supercell of 64 atoms that repeats every 10.3 Å.", "In the compound the chemical potential of Li is at most its element's, and wherever it is lower, the vacancy costs less by as much.", "An element's sites are numbered in the order in which the structure lists them."], "values": {"formation_energy_with_its_atom_put_in_its_element_eV": 1.06, "the_same_with_no_atom_moved_eV": 1.32, "element_as": "bcc Li (space group Im-3m)", "change_of_net_moment_muB": 0.0}, "structure": {"cell": {"a": 5.942}, "sites": [["Li", "4a", 0, 0, 0], ["Li", "4c", 0.25, 0.25, 0.25], ["Rh", "4b", 0.5, 0.5, 0.5], ["Ga", "4d", 0.75, 0.75, 0.75]], "relaxed_in": "r²SCAN", "starting_structure": "a measured one from the Crystallography Open Database"}, "ground_state": {"method": "r²SCAN", "program": "dft", "energy_above_hull_meV_per_atom": 0, "magnetic_order": "none"}, "notes_on_the_results": {"notes": ["Of the sites that DFT relaxed, the cheapest is Li1.", "Relaxing moves the nearest atoms: 4 Li by 0.25 Å inwards; 4 Ga by 0.07 Å inwards; 6 Rh by 0.07 Å outwards.", "A learned potential (PET-OMat) gave DFT its first guesses, and found no other low minimum by pushing the atoms around this vacancy. Also relaxed: Li2 from its first guess, 0.05 eV higher (its largest move is Rh's 0.10 Å); Li2 from a pushed guess, 0.16 eV higher (its largest move is Rh's 1.58 Å and its shortest new contact is Li–Rh at 2.55 Å). Part of that comparison is only on the relaxation's coarser k-points."]}, "run_times": {"this_property": ["The learned potential PET-OMat, relaxations of a supercell with a vacancy (63 atoms, 2 defect positions): 39 s on 16 vCPUs (AMD EPYC).", "r²SCAN relaxation in a fixed cell, 4 runs (3×3×3 k-mesh): from 17 s (63 atoms, 3 steps) to 31 s (63 atoms, 5 steps) on 16 vCPUs (AMD EPYC), summing to 89 s.", "r²SCAN single point, 8 runs (63 atoms): from 20 s to 42 s (both of those: 3×3×3 k-mesh, spin-polarised) on 16 vCPUs (AMD EPYC), summing to 4.1 min.", "r²SCAN single point, 4 runs: from 5 s (4 atoms, 432 k-points) to 37 s (63 atoms, 3×3×3 k-mesh) on 4 vCPUs (AMD EPYC), summing to 88 s.", "Together these used 1.8 vCPU-hours.", "Its runs, timed or not, include those on the perfect crystal, but not any shared ones behind its element's energy."]}}